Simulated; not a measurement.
{"formula": "CsCdHfF7", "space_group": "Cmcm", "property": "refractive index and optical absorption", "method": {"name": "r²SCAN by independent particles, moved to HSE06's gap, without excitons, local fields, phonons or spin–orbit coupling", "program": "dft", "known_error": "In our tests on 54 crystals with direct gaps over 1.2 eV, it missed the refractive index measured below the gap by 3% on average, while Abbe numbers were about a quarter too high, and absorption near the edge was often only half the measured."}, "notes": ["The onsets rest on HSE06's gap, which is too narrow in such halides, and leave out excitons, which lower a real edge and so take back part of that error. In our tests on five, that gap lay from 1.5 eV under the measured edge of absorption to 0.3 above it.", "The remaining notes are on the crystal's structure and ground state.", "The gap of a halide in r²SCAN is typically 25 to 35% too narrow, by our tests."], "structure": {"cell": {"a": 6.792, "b": 11.354, "c": 8.594}, "sites": [["Cs", "4a", 0, 0, 0], ["Cd", "4c", 0, 0.309, 0.25], ["Hf", "4c", 0, 0.6904, 0.25], ["F", "4c", 0, 0.5105, 0.25], ["F", "8f", 0, 0.3025, 0.5155], ["F", "8g", 0.1773, 0.8424, 0.25], ["F", "8g", 0.2054, 0.143, 0.25]], "relaxed_in": "r²SCAN", "starting_structure": "a guess, made by putting other elements into another crystal's structure, and relaxing or resizing it with learned potentials"}, "values": {"refractive_index_at_long_wavelengths": 1.52, "electronic_permittivity": 2.3, "refractive_index_at_589_nm": 1.52, "refractive_index_at_589_nm_by_polarisation": {"along a": 1.53, "along b": 1.52, "along c": 1.52}, "birefringence_at_long_wavelengths": 0.008, "birefringence_at_589_nm": 0.009, "abbe_number": 86, "onset_of_direct_absorption_at_1_per_μm_eV": 8.06, "onset_above_band_gap_eV": 0.67, "onset_of_direct_absorption_at_10_per_μm_eV": 8.67, "direct_absorption_at_589_nm_per_μm": 0, "efficiency_of_an_ideal_solar_cell_0.5_μm_thick_by_direct_absorption_percent": 0.0}, "ground_state": {"method": "r²SCAN", "program": "dft", "energy_above_hull_meV_per_atom": 0, "magnetic_order": "none"}, "notes_on_the_results": {"notes": ["Every transition is moved up by 1.42 eV, which makes the least direct gap 7.44 eV, as in HSE06. The band gap in HSE06 is 7.39 eV, and without phonons nothing is absorbed between the two.", "The transition across r²SCAN's least direct gap, at Γ, is weak: its Kane energy 2|p|²/m is 0.02 eV, as a mean over polarisations (0.07 along a, 0.00 along b and 0.00 along c). The first transition at that point whose mean Kane energy is 1 eV or more lies 0.67 eV higher.", "Direct absorption that is under 1 per μm, but can still matter in a thick piece, begins at the least direct gap of 7.44 eV.", "Some polarisation reaches 1 per μm at 7.99 eV, and at 8.52 eV all of them do, a spread of 0.52 eV. By axis, it is first reached at 8.10 eV along a, 7.99 eV along b and 8.52 eV along c.", "Up to 14 eV, the mean ε₂, smoothed by 0.1 eV, has peaks of 2.4 at 10.2 eV, 2.3 at 10.7 eV and 2.3 at 12.7 eV."]}, "run_times": {"this_property": ["HSE06 single point with band energies (20 atoms, 3×3×3 k-mesh, bands at 6 k-points): 30 s on 16 vCPUs (Intel Xeon).", "r²SCAN single point with independent-particle optics (20 atoms, 60 k-points, 30-point k-mesh for the optics, 187 bands, k·p interpolation between the k-points): 3.6 min on 4 vCPUs (Intel Xeon).", "r²SCAN single point with independent-particle optics (20 atoms, 60 k-points, 1 k-point for the optics, 56 empty bands): 49 s on 4 vCPUs (Intel Xeon).", "Together these used 26 vCPU-minutes."]}}